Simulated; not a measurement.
{"formula": "CuInSe2", "space_group": "I-42d", "property": "the elastic constants, and the bulk, shear and Young's moduli", "method": {"name": "small strains, starting from the crystal as relaxed in SCAN", "program": "VASP 6.6.1", "run_in": "SCAN", "as_run": ["VASP strained the relaxed crystal, in SCAN."], "in_general": "The cell is strained slightly along each independent direction, its atoms are relaxed, and the elastic constants are read from the stresses, in the ground state's own method and magnetic order. The moduli are Hill's means for a dense polycrystal at 0 K. They say how a perfect crystal gives at first, and nothing of when it yields or breaks. Our DFT code, VASP or ABINIT gives the forces and stresses, and our own scripts fit the constants to them. Outside our DFT code they also relax the atoms, and they correct VASP's stress for its cutoff."}, "notes": ["VASP strained the relaxed crystal, in SCAN."], "values": {"bulk_modulus_in_GPa": 62, "shear_modulus_in_GPa": 24, "Young's_modulus_in_GPa": 63}, "structure": {"cell": {"a": 5.791, "c": 11.639}, "sites": [["Cu", "4a", 0, 0, 0], ["In", "4b", 0, 0, 0.5], ["Se", "8d", 0.2187, 0.25, 0.125]], "relaxed_in": "SCAN", "starting_structure": "a measured one from the Crystallography Open Database"}, "notes_on_the_results": {"notes": ["Elastic constants in GPa (atoms relaxed under strains of about 2%, x along a and y in the plane of a and b): C₁₁ = 80.5, C₁₂ = 52.1, C₁₃ = 52.5, C₃₃ = 81.3, C₄₄ = 33.9, C₆₆ = 33.4.", "A polycrystal, by Hill's mean: bulk modulus 61.8 GPa, shear modulus 23.9 GPa, Young's modulus 63.4 GPa, Poisson's ratio 0.33."]}, "run_times": {"this_calculation": ["The learned potential PET-OMat, finite-difference Hessian to precondition DFT's relaxation, 4 runs (8 atoms): 10 s each on 4 vCPUs (AMD EPYC), summing to 40 s.", "VASP, SCAN relaxation in a fixed cell for the elastic constants, 4 runs (8 atoms, 12×12×12 k-mesh): from 27 min (4 steps) to 1.8 h (5 steps) on 32 vCPUs, summing to 4.5 h.", "Together these used 144 vCPU-hours."]}}